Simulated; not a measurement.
{"formula": "PtIn6Ge2O9", "space_group": "Fm-3m", "property": "point defect", "of": {"defect": "N on O's site", "site": ["O", "32f", 0.3504, 0.3504, 0.3504]}, "method": {"name": "HSE06 supercell at one k-point, with the atoms held where r²SCAN left them after a search in PBEsol, and corrected for its size", "program": "VASP 6.6.1, with our DFT code for the band gap and the permittivities, and pydefect 0.10.1 for the correction"}, "notes": ["This method has missed carriers that trap themselves on low-spin Co in its oxides, so it may miss one on Pt here, and a level near a band edge may in truth be deeper.", "Only the nearest neighbours are listed, so longer bonds may be left out.", "In such a compound of Pt, HSE06's gap may be too wide as well as too narrow, and the levels' depths err with it.", "The remaining notes are on the crystal's structure and ground state.", "The gap of an oxide of Zn, Cd, In or tetravalent Sn in r²SCAN is often half the real one."], "caution": "Some of these results are doubtful; see the notes after them.", "structure": {"cell": {"a": 10.1}, "sites": [["Pt", "4a", 0, 0, 0], ["In", "24e", 0.2615, 0, 0], ["Ge", "8c", 0.25, 0.25, 0.25], ["O", "4b", 0.5, 0.5, 0.5], ["O", "32f", 0.3504, 0.3504, 0.3504]], "relaxed_in": "r²SCAN", "starting_structure": "a measured one from the Crystallography Open Database"}, "values": {"host_band_gap_eV": 2.55, "stable_charges": null, "transition_levels": null}, "ground_state": {"method": "r²SCAN", "program": "our DFT code", "energy_above_hull_meV_per_atom": 0, "magnetic_order": "none"}, "notes_on_the_results": {"notes": ["Charges from +1 to −1 were calculated, in a supercell of 72 atoms whose images lie 10.1 Å apart. There, at one mean-value k-point, away from Γ, VASP relaxed nine defect structures with PBEsol, and then, with r²SCAN, the best at each charge that the defect held. A relaxation stops, often at its first step in the second functional, once it is predicted to gain under 4 meV more in the first or 8 meV in the second, and that gain is counted. One that runs out of steps may have up to 50 meV left. The size correction (after Kumagai and Oba) uses a static permittivity of 18.4. Of two sites it is on the one that is lowest at a charge of −1, by 1.18 eV in PBEsol. Its other charges were started only there, and on another site its levels may differ.", "VASP then ran HSE06 on two of the defect's structures and on the perfect cell, with the atoms held. Those are the states that were stable in r²SCAN or might become so, and the hybrid hasn't tested any other charge. The valence-band top is the perfect cell's highest level, moved by r²SCAN's step from its k-point to the true top, and the gap of 2.5 eV is HSE06's by our DFT code. These values leave out spin–orbit coupling, which narrows the ground state's gap by 0.09 eV.", "The study in r²SCAN has these doubts. At a charge of +1, but for the move of the valence-band top to HSE06's, holes are bound hardly more deeply than in the perfect crystal, if at all, and may lie on the host. So that charge isn't counted. Whether a charge more positive than 0 is stable isn't known, since that turns on an energy that this method can't give. The hybrid ran only on its structures, so a level beside a charge of +1 isn't settled here either.", "A charge of +1 isn't counted, since its last carriers are probably the band's own, which only so small a cell holds near the defect.", "As the Fermi level rises through the gap, the defect's charge seems to go from +1 to −1. (+1/−1) isn't settled: at a charge of 0, the search for a trapped hole found only one that has at most a quarter of its orbital on any one atom, and whose depth this method can't give. Such a carrier can still be a small polaron that one atom shares with its neighbours. By r²SCAN or r²SCAN+rVV10, with the self-interaction taken out, most that we examined had over two thirds of their orbital on seven atoms. The charge of +1 may not be stable at all, since the state at a charge of 0 may lie lower.", "Counting from the valence-band top, the study from r²SCAN's energies, in the same gap, has (+1/−1) unsettled at 0.17 eV. Not all of that study's levels are settled.", "At a charge of −1, it has 1 Ge at 1.79 Å and 3 In at 2.19 Å, where O had 1 Ge at 1.76 Å and 3 In at 2.32 Å. At a charge of +1, it has 1 Ge at 1.80 Å and 3 In at 2.19 to 2.26 Å, where O had 1 Ge at 1.76 Å and 3 In at 2.32 Å.", "At a charge of +1 a carrier has a wide orbital, which in so small a cell gains up to 0.13 eV too much by exchange with itself, so it may be bound that much less.", "These further numbers aren't settled. By HSE06's own states, at +1 and −1, (+1/−1) lies 0.34 eV above the valence-band top. The energy of a hole in a wide orbital depends on the cell. At its one k-point, the perfect crystal's highest filled level lies 0.05 eV below the valence-band top, and the hole gains up to 0.13 eV by exchange with itself."], "on_the_method": {"known_error": "Only two deep acceptors' levels were checked, which were 0.06 and 0.13 eV deeper than measured."}}, "run_times": {"this_property": ["Our DFT code, r²SCAN single point (18 atoms, 4×4×4 k-mesh): 7 s on 4 vCPUs (AMD EPYC 9R45).", "Our DFT code, HSE06 single point with band energies (18 atoms, 4×4×4 k-mesh, bands at 1 k-point): 59 s on 16 vCPUs (AMD EPYC).", "Our DFT code, r²SCAN single point with band energies (18 atoms, 4×4×4 k-mesh, bands at 4 k-points): 13 s on 4 vCPUs (Intel Xeon Platinum 8259CL).", "Our DFT code, r²SCAN DFPT Γ-point phonons, permittivity and Born charges with their ground state (18 atoms, 4×4×4 k-mesh, further k-points of its own for the field's response): 40 s on 16 vCPUs (AMD EPYC).", "pydefect, finite-size charge corrections, 17 runs: 2 to 4 s each on 4 vCPUs (AMD EPYC), summing to 44 s.", "Its runs, timed or not, include those on the perfect crystal, and the semilocal search for the defect's structures."]}}